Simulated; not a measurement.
{"formula": "Al4GeO8", "space_group": "C2/m", "property": "doping limits", "method": {"name": "r²SCAN supercells of the charged native defects, at one k-point, relaxed in VASP, given their energies by single points in our DFT code, corrected for their size, and set against HSE06's band edges", "program": "VASP 6.6.1 for the supercells' structures, with our DFT code for their energies, our DFT code for the band edges and the permittivity, and pydefect 0.10.1 for the correction", "known_error": "Where two crystals' limits differed by 0.75 eV or more, the one with the lower value had reached the higher measured carrier density in 26 of 26 p-type pairs, mostly against three oxides, and 36 of 47 n-type ones, and in wide gaps the limits can be too hopeful by 0.7 eV or more. Those tests had VASP's energies for the supercells, and not our DFT code's. The cells weren't relaxed again in our DFT code, which would usually change the energies only slightly."}, "notes": ["The limits are from vacancies of Al, Ge and O; interstitial Al, Ge and O; the antisites O on Al, O on Ge, Al on O, Ge on O, Ge on Al and Al on Ge. Of the sites of O, only three were calculated. Net charges are in brackets, with any spin. With its electrons paired, each is taken at its usual charges, or, if it has none, at growing charges of both signs, up to one that is too great for it, and beyond 4 only as far as its ions' full charges lead. Unpaired electrons are tried where one of those states has a level for them. A listed state needn't be the defect's stable one anywhere in the gap, and at a high charge may include carriers that the host traps beside it. The supercell has 104 atoms, and its images lie 10.8 Å apart. There, at one mean-value k-point, away from Γ, VASP relaxed 136 defect structures with PBEsol, and then, with r²SCAN, each defect's best at each charge that it held. A relaxation stops, often at its first step in the second functional, once it is predicted to gain under 4 meV more in the first or 8 meV in the second, and that gain is counted. One that runs out of steps may have up to 50 meV left. The size correction (after Kumagai and Oba) uses a static permittivity of 7.5 to 9.0 by axis.", "A limit is the Fermi level at which the first of these native defects costs nothing, and says nothing of whether a dopant dissolves or is shallow.", "The remaining notes are on the crystal's structure and ground state.", "The gap in r²SCAN is typically 20 to 30% too narrow, by our tests."], "caution": "Some of these results are doubtful; see the notes after them.", "values": {"host_band_gap_eV": 5.95, "p_type_limit_above_valence_band_eV": 1.9, "n_type_limit_below_conduction_band_eV": 2.1, "growth_for_these_limits": "the best for each doping", "are_only_lower_bounds": true}, "structure": {"cell": {"a": 11.731, "b": 2.911, "c": 9.144, "beta": 124.61}, "sites": [["Al", "4i", 0.2396, 0, 0.6357], ["Al", "4i", 0.4622, 0, 0.2856], ["Ge", "2a", 0, 0, 0], ["O", "4i", 0.1072, 0, 0.69], ["O", "4i", 0.1651, 0, 0.2205], ["O", "4i", 0.3557, 0, 0.5403], ["O", "4i", 0.4386, 0, 0.0773]], "relaxed_in": "r²SCAN", "starting_structure": "a calculated one, made by putting other elements into a structure from the Materials Project or the Crystallography Open Database and relaxing it with the learned potential PET-OMat"}, "ground_state": {"method": "r²SCAN", "program": "our DFT code", "energy_above_hull_meV_per_atom": 16, "magnetic_order": "none"}, "notes_on_the_results": {"notes": ["Aligned by the mean electrostatic potential, HSE06's valence-band top lies 0.92 eV below r²SCAN's, and its conduction-band bottom 0.23 eV above r²SCAN's, whose gap is 4.79 eV with the supercell's settings. The chemical potentials are bounded by the crystal's competing phases, calculated in our DFT code with r²SCAN at 0 K, and by O₂ at 1000 K and 1 bar, with free energies from CODATA and the NIST-JANAF tables. Any lower form of its own formula is ignored. These energies put the crystal 16 meV per atom above its competing phases of other formulas, which is within the functional's error, so it is taken as level with them, which narrows the chemical potentials' range or fixes them.", "The formation energies and limits are from single points in our DFT code with r²SCAN, at the same k-point, on the structures that VASP relaxed in that functional. The elements' energies are our DFT code's too, as the chemical potentials are. The structures, the spins and the orbitals that decide which states count are VASP's. So are r²SCAN's own gap and band edges above.", "p-type limit: 1.90 eV, counted from the valence-band top into the gap. With the Fermi level there, Ge on Al (+) costs nothing. This is with chemical potentials, counted from the elements at 0 K, of −6.62 eV for Al, −3.35 eV for Ge and −1.10 eV for O, in equilibrium with O₂ gas at 1000 K and 1 bar, solid Al₂O₃ from the Materials Project and solid Al₂GeO₅ (structure by analogy). The limit depends on how stable solid Al₂GeO₅ really is, for which only a predicted structure was used.", "In that growth, with the Fermi level at the valence-band top, the formation energies, in the order in which the donors would pin it, are −1.90 eV for Ge on Al (+), −1.70 eV for the O vacancy (2+), an uncertain amount for Al on O (5+), −1.28 eV for Ge on O (4+), an uncertain amount for Ge on O (5+, spin 1/2), −0.74 eV for interstitial Ge (3+, spin 1/2), an uncertain amount for Ge on O (6+), 0.33 eV for Al on O (4+, spin 1/2), 1.62 eV for Ge on O (3+, spin 1/2), 2.05 eV for Al on O (3+), 2.21 eV for interstitial Al (2+, spin 1/2), 4.47 eV for Ge on O (2+), 2.43 eV for the O vacancy (+, spin 1/2), 6.23 eV for Al on O (2+, spin 1/2), 4.64 eV for interstitial Ge (+, spin 1/2), 6.76 eV for O on Al (+), 7.71 eV for Ge on O (+, spin 1/2), 8.79 eV for O on Ge (+, spin 1/2) and 9.83 eV for Al on O (+). The energy of interstitial Ge (2+) isn't given, since its structure may not be the lowest. The energy of interstitial Ge (4+) isn't given, since its structure may not be the lowest. The energy of interstitial Al (3+) isn't given, since its structure may not be the lowest. Where an amount is called uncertain, the potentials at the distant atoms, on which its correction for the supercell's size is aligned, disagree among themselves. Where a defect costs more at a greater charge, by these energies it never takes that charge with the Fermi level in the gap. Ge on Al (+) has 6 O at 1.84 to 1.97 Å, where Al had 6 O at 1.85 to 1.99 Å.", "n-type limit: 2.10 eV, counted from the conduction-band bottom into the gap. With the Fermi level there, Al on Ge (−) costs nothing. This is with chemical potentials, counted from the elements at 0 K, of −4.11 eV for Al, 0.00 eV for Ge and −2.78 eV for O, in equilibrium with elemental Ge, solid Al₂O₃ from the Materials Project and solid Al₂GeO₅ (structure by analogy). The limit depends on how stable solid Al₂GeO₅ really is, for which only a predicted structure was used.", "In that growth, with the Fermi level at the conduction-band bottom, the formation energies, in the order in which the acceptors would pin it, are −2.10 eV for Al on Ge (−), −3.48 eV for the Al vacancy (3−), an uncertain amount for O on Al (5−), −0.13 eV for the Al vacancy (2−, spin 1/2), −0.25 eV for the Ge vacancy (4−), 0.84 eV for O on Al (4−, spin 1/2), 1.50 eV for O on Al (3−), 1.92 eV for the Ge vacancy (3−, spin 1/2), 3.63 eV for O on Ge (4−), 1.33 eV for Ge on Al (−), 5.47 eV for O on Ge (3−, spin 1/2), 3.79 eV for Ge on O (2−), 7.71 eV for Ge on O (4−), 4.25 eV for O on Al (2−, spin 1/2), 6.81 eV for Ge on O (3−, spin 1/2), 9.93 eV for Al on O (3−), 7.91 eV for O on Ge (2−), 9.03 eV for Al on O (2−, spin 1/2), 4.64 eV for Ge on O (−, spin 1/2), 8.07 eV for O on Al (−), 8.33 eV for Al on O (−) and 10.64 eV for O on Ge (−, spin 3/2). The energy of interstitial O (2−) isn't given, since its structure may not be the lowest. Where an amount is called uncertain, the potentials at the distant atoms, on which its correction for the supercell's size is aligned, disagree among themselves. The energy of interstitial O (−) isn't given, since its structure may not be the lowest. Where a defect costs more at a greater charge, by these energies it never takes that charge with the Fermi level in the gap. For a lower form of O on Al (5−) there is only a rough estimate from PBEsol, by which it would pin the Fermi level later. Al on Ge (−) has 6 O at 1.84 to 1.93 Å, where Ge had 6 O at 1.84 to 1.93 Å.", "HSE06 often falls short in a gap this wide. DD-RSH-CAM, a hybrid whose exact exchange follows the crystal's screening in r²SCAN, puts the band edges 8.1 eV apart, by our DFT code and without spin–orbit coupling. In oxides that is often 0.5 eV or more too wide. With its edges in place of HSE06's, the same defects would give a p-type limit of 3.48 eV and an n-type limit of 2.71 eV. That can't be trusted across so large a difference, but the limits from HSE06 are probably too hopeful.", "O on Al (3+), O on Al (2+) and O on Ge (2+) are left out, since each doesn't hold that charge here, and takes electrons from the valence band or from distant atoms. O on Ge (6−) is left out, since it gave no energy, so a limit may in truth lie deeper in the gap. Whether a defect holds a charge was tested only in PBEsol or r²SCAN, so a state that is left out might be held with the Fermi level between r²SCAN's band edge and HSE06's. One of the runs for each of O on Al (−) and O on Ge (4−) gave no usable energy, so a cheaper form may have been missed."]}, "run_times": {"this_property": ["Our DFT code, r²SCAN single point, 48 runs: from 5 s (13 atoms, 80 k-points) to 5.6 min (104 atoms, 1 k-point, spin-polarised, charged cell) on 4 vCPUs (Intel Xeon), summing to 76 min.", "Our DFT code, HSE06 single point with band energies (13 atoms, 48 k-points, bands at 1 k-point): 23 s on 16 vCPUs (Intel Xeon).", "Our DFT code, r²SCAN single point with band energies (13 atoms, 144 k-points, bands at 4 k-points): 9 s on 4 vCPUs (Intel Xeon Platinum 8488C).", "Our DFT code, r²SCAN DFPT Γ-point phonons, permittivity and Born charges with their ground state (13 atoms, 80 k-points, further k-points of its own for the field's response): 13 s on 16 vCPUs (AMD EPYC).", "pydefect, finite-size charge corrections, 179 runs: 2 to 4 s each on 4 vCPUs, summing to 6.4 min.", "Our DFT code, r²SCAN DFPT permittivity and Born charges with their ground state (13 atoms, 80 k-points, further k-points of its own for the field's response): 10 s on 16 vCPUs (AMD EPYC).", "Our DFT code, RPA@r²SCAN dielectric matrix at one q-point with its ground state (13 atoms, 5 k-points, 1,153 empty bands, 150 eV screening cutoff): 9 s on 16 vCPUs (AMD EPYC).", "Our DFT code, DD-RSH-CAM single point (13 atoms, 48 k-points): 17 s on 16 vCPUs (Intel Xeon Platinum 8488C).", "Our DFT code, DD-RSH-CAM's screened stand-in single point with band energies (13 atoms, 48 k-points, bands at 1 k-point): 33 s on 16 vCPUs (Intel Xeon).", "Its runs, timed or not, include those on the perfect crystal, and any on an element, but not those behind its hull of competing phases."]}}